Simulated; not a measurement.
{"formula": "Cs4PbU3O12", "space_group": "Im-3m", "property": "relaxed structure and formation energy", "method": {"name": "r²SCAN", "program": "dft", "known_error": "On compounds of Pa to Cm in our tests, with or without rVV10, it missed over 50 measured formation enthalpies by 0.07 to 0.08 eV per atom and 147 volumes by 2.2% on average. Its competing phases and elements may have used any of our builds. Put on one zero, their energies agreed within 0.13 meV per atom in nine of ten, but about one magnetic run in fifty ended in another state."}, "notes": ["A learned potential took the relaxation's first steps, and DFT finished it. No distortion of lower symmetry was looked for, except any that an order of spins or orbitals brings, so the crystal may be unstable against one.", "The values with spin–orbit coupling rest on a further run, with no atom moved. All the others leave it out. With Pa to Cm we haven't tested the coupling's effect on the formation energy against measurement, and it can differ much between functionals and between programs.", "The hull is built from a list of measured and predicted phases of these elements, in the same method. Most of those were relaxed by a learned potential and then loosely by DFT, which in a few left the potential's cell as it was.", "In our tests the cohesive energies of Th to Cm missed by up to 1 eV per atom.", "Without spin–orbit coupling, which lowers free atoms of Tl, Pb, Bi and Po, the cohesive energy is too high.", "A label such as O1 counts that element's sites, in the structure's order.", "The formation energy is relative to bcc Cs, fcc Pb, α-U and O₂ molecules.", "Our list of phases has no other structure of this formula, so none was compared.", "Uranium has no stable isotope, so this crystal is radioactive.", "Where empty 5f levels set the gap, that in r²SCAN can be far narrower than a hybrid functional's, and we haven't tested it against measurement.", "With spin–orbit coupling a gap in r²SCAN is usually too narrow, so it needn't be nearer the real one than the gap without."], "values": {"formation_energy_eV_per_atom": -2.777, "energy_above_hull_meV_per_atom": 15, "cohesive_energy_eV_per_atom": 5.58, "band_gap_eV": 2.17, "gap_is_direct": false, "least_direct_gap_eV": 2.2, "density_g_per_cm3": 7.71, "volume_Å3_per_atom": 17.71, "magnetic_order": "none", "formation_energy_with_spin_orbit_eV_per_atom": -2.79, "band_gap_with_spin_orbit_eV": 1.7, "least_direct_gap_with_spin_orbit_eV": 1.77, "dimensions_of_bonding": 3, "is_polar": false, "nearest_neighbours_Å": {"U–O": 1.93, "Pb–O": 2.53, "Cs–O": 3.15}, "neighbours": {"Cs": "12 O (6 at 3.15 and 6 at 3.17 Å) [CsO₁₂ cuboctahedron]", "Pb": "6 O at 2.53 Å [PbO₆ octahedron]", "U": "6 O (2 at 1.93 and 4 at 2.23 Å, the nearest two 180° apart) [UO₆ octahedron, uneven bonds]", "O1": "2 U at 2.23 Å (180° apart) and 4 Cs at 3.15 Å", "O2": "1 U at 1.93 Å, 1 Pb at 2.53 Å and 4 Cs at 3.17 Å"}, "shortest_distances_of_other_pairs_Å": {"Cs–Pb": 3.86, "Cs–U": 3.86}, "lowest_mixture_of_other_formulas": [{"formula": "Cs2UO4", "space_group": "I4/mmm", "share_of_atoms": 0.467, "formation_energy_eV_per_atom": -2.839, "structure_is_from": "the Materials Project"}, {"formula": "Cs2U2O7", "space_group": "Imma", "share_of_atoms": 0.367, "formation_energy_eV_per_atom": -3.038, "structure_is_by_analogy": true}, {"formula": "Pb3UO6", "space_group": "Pnma", "share_of_atoms": 0.167, "formation_energy_eV_per_atom": -2.119, "structure_is_from": "the Materials Project"}], "energy_above_that_mixture_meV_per_atom": 15}, "structure": {"cell": {"a": 8.914}, "sites": [["Cs", "8c", 0.25, 0.25, 0.25], ["Pb", "2a", 0, 0, 0], ["U", "6b", 0, 0.5, 0.5], ["O", "12d", 0.25, 0, 0.5], ["O", "12e", 0.284, 0, 0]], "relaxed_in": "r²SCAN", "before_relaxation": {"source": "a calculated one from the Alexandria database", "space_group": "Im-3m", "cell": {"a": 8.985}, "sites": [["Cs", "8c", 0.25, 0.25, 0.25], ["Pb", "2a", 0, 0, 0], ["U", "6b", 0, 0.5, 0.5], ["O", "12d", 0.25, 0, 0.5], ["O", "12e", 0.2835, 0, 0]]}}, "notes_on_the_results": {"notes": ["Through its 6 O, Pb shares corners with 6 U. Through its 6 O, U shares corners with 2 Pb and 4 U (U–O–U 180°). That count leaves out Cs.", "No moments survive from a start with parallel spins.", "The band gap is indirect, from P to H. The least direct gap lies at P."]}, "run_times": {"relaxation_and_ground_state": ["The learned potential PET-OMat, first guess at the structure, which DFT may not use (20 atoms): 8 s on 4 vCPUs (Intel Xeon).", "r²SCAN single point, 3 runs (20 atoms): from 13 s (3×3×3 k-mesh) to 25 s (3×3×3 k-mesh, spin-polarised) on 4 vCPUs (Intel Xeon), summing to 59 s.", "r²SCAN relaxation (20 atoms, 3×3×3 k-mesh, 5 steps): 61 s on 4 vCPUs (Intel Xeon).", "r²SCAN single point with band energies, 2 runs (20 atoms, 3×3×3 k-mesh): 24 s (bands at 21 k-points) and 26 s (bands at 13 k-points) on 4 vCPUs (Intel Xeon).", "r²SCAN+SOC single point with band energies, 2 runs (20 atoms, 3×3×3 k-mesh): 15 s (with a search for the band edges over many further k-points) and 22 s (bands at 8 k-points) on 16 vCPUs (Intel Xeon).", "Together these used 22 vCPU-minutes."]}}